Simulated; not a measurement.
{"material": "amorphous SiO₂/largely crystalline HfO₂ with an oxide layer of 50% La and 50% Li", "family": "dipole layers between amorphous silica and largely crystalline hafnia", "design": {"dopant": "La", "codopant": "Li", "share": 50}, "added_cations_1e14_per_cm2": {"La": 3.63, "Li": 3.63}, "method": "Learned potentials made this structure. NEP89 quenched the two films, and PET-MAD relaxed them, and then, with every mass set to 25 u, melted the middle of the stack at 5000 K, held it at 3200 K for 4.5 ps, cooled it to 1400 K in 9 ps and then to 100 K, and relaxed it. r²SCAN at 500 eV (PAW, Γ point, dipole correction) then relaxed it for up to 12 steps, towards 0.12 eV/Å. Atoms tagged 0 stayed where the potentials put them, and those tagged 2 moved as one body. The undoped stacks' and crystalline oxides' values were calculated beforehand in the DFT code, with the same PAW files. A threshold shift is the vacuum step of a blank, which is the same stack with a layer of HfO₂, less this stack's.", "check_against_measurements": "This method missed its check: for six elements, differences between mean shifts were 0.32 V off, where 0.25 was allowed and predicting no change gives 0.44. That supports a large change's direction, and not its size. The other quantities are unchecked. No measured shift was compared for Li.", "limits": "There is no silicon channel, gate metal or fixed charge, and the layer was put at the interface by hand. The potentials have no explicit long-range electrostatics. PET-MAD's energies favour large dipoles more than r²SCAN's do, so it probably exaggerates differences between layers. The slab's free faces can set its gap. The melt's height is fixed by an assumed volume for each oxide, which the added thickness mostly repeats.", "note": "This is one small glass. Its step scatters from glass to glass by 0.6 to 1.2 V, depending on the layer, so only the mean of many is a prediction. A state's shares are as the DFT code divides it among the atoms, and another division would give other shares.", "zero_of_the_shifts": "The blank only adds HfO₂ to HfO₂, which should shift nothing, yet its vacuum step lies 0.26 ± 0.05 V from that of the stack with no layer, for an unknown cause. So the zero of these shifts is unsure by about that much, and those from the blank were mostly more negative than the measured ones.", "threshold_shift_of_all_cells_V": {"mean": -0.989, "standard_error": 0.079, "cells": 128, "mean_from_the_stack_with_no_layer": -0.724}, "r2SCAN": {"vacuum_step_hafnia_less_silica_eV": -0.581, "slab_gap_eV": 3.734, "highest_filled_state_shares": {"O": 0.96, "Si": 0.0, "Hf": 0.04, "La": 0.0, "Li": 0.0}, "lowest_empty_state_shares": {"O": 0.4, "Si": 0.01, "Hf": 0.14, "La": 0.41, "Li": 0.04}, "threshold_shift_V": -1.036, "largest_force_left_eV_per_angstrom": 0.061, "dopants": {"La": {"effective_coordination_number": 4.84, "oxygen_bond_angstrom": 2.408, "share_of_its_oxygens_on_Si": 0.42, "share_of_its_oxygens_on_Hf": 0.79}, "Li": {"effective_coordination_number": 3.26, "oxygen_bond_angstrom": 1.94, "share_of_its_oxygens_on_Si": 0.5, "share_of_its_oxygens_on_Hf": 0.93}}, "Si_O_Si_bridges": 41, "oxygens_on_one_Si": 14, "O_O_bonds": 0}, "structure_from_the_learned_potentials": {"cell_angstrom": [10.5, 10.5, 28.0], "elements": "O O O O Si O Si O O O O O Si O O Si Si Si O Si Si O O O Si O Si O O Si O O O Si O O O O O Si Si O O Si O O O O O Si Si O O O O O O Si Si O Si O O O Si Si O O Si O O Si O O Hf Hf O O O O O O O O O Hf Hf O Hf O Hf Hf Hf Hf O O Hf O Hf O O O O O O O O Hf Hf O Hf Hf Hf O O O Hf O O O O O O Hf O Hf O O O O O O Hf Hf O O O Hf O O O O Hf Hf La Li O La Li Li Li O O O O La O La O O", "tags": "1011000011011110101110010000111011011111000100010111010000001110010100101121121211222112121112222122121112122222112222212112111112122121111222121111111111111111", "positions_angstrom": [[4.058, 7.79, 10.451], [8.443, 6.073, 7.65], [6.73, 7.224, 11.241], [5.412, 9.963, 11.646], [9.724, 2.888, 8.131], [2.887, 0.908, 7.836], [4.263, 3.494, 6.803], [10.034, 6.24, 5.64], [0.856, 9.179, 9.945], [0.417, 9.454, 12.589], [4.219, 4.968, 6.137], [10.133, 6.504, 9.965], [3.428, 1.832, 9.094], [5.166, 5.535, 9.854], [0.644, 4.719, 11.615], [7.697, 0.242, 5.661], [5.238, 4.236, 13.339], [8.454, 5.959, 6.017], [6.886, 1.671, 10.9], [1.028, 6.022, 10.746], [4.301, 8.757, 11.753], [3.634, 6.554, 7.998], [2.22, 6.694, 5.834], [8.954, 2.856, 11.889], [1.938, 1.7, 6.749], [7.77, 4.581, 5.426], [6.352, 8.117, 5.92], [4.83, 7.526, 5.776], [7.848, 5.177, 10.095], [5.919, 0.453, 10.451], [6.188, 4.662, 12.061], [3.028, 2.708, 6.047], [8.912, 8.792, 8.864], [9.056, 5.603, 9.085], [8.655, 2.882, 6.944], [9.16, 1.963, 9.359], [4.673, 8.007, 13.146], [3.6, 4.338, 13.151], [2.464, 2.11, 10.348], [8.566, 1.656, 10.853], [7.491, 9.409, 8.304], [9.236, 10.458, 5.217], [0.541, 7.594, 7.735], [1.408, 8.886, 11.45], [6.641, 9.567, 5.188], [3.904, 3.24, 8.396], [10.012, 4.357, 8.766], [6.767, 9.864, 9.63], [6.643, 8.289, 7.503], [3.836, 6.414, 9.585], [6.458, 5.712, 10.833], [2.848, 9.535, 11.795], [7.672, 0.173, 7.295], [1.38, 7.292, 11.692], [0.144, 10.117, 7.502], [0.609, 8.67, 5.333], [5.844, 3.1, 6.632], [0.024, 8.908, 8.583], [0.727, 7.261, 6.134], [7.322, 1.73, 5.109], [0.274, 9.957, 14.131], [6.156, 0.414, 16.638], [2.427, 5.697, 10.004], [1.306, 0.767, 5.577], [0.179, 10.134, 5.872], [5.202, 8.694, 14.576], [0.671, 2.4, 7.55], [1.48, 9.623, 15.16], [3.73, 6.478, 6.401], [7.495, 7.1, 5.374], [4.713, 1.006, 9.601], [7.357, 3.101, 6.015], [8.27, 3.913, 14.352], [7.037, 2.113, 18.882], [7.381, 7.132, 22.463], [4.933, 1.494, 15.292], [9.368, 9.25, 14.552], [8.529, 1.882, 22.891], [7.013, 4.861, 18.083], [8.855, 3.633, 21.078], [4.88, 9.248, 19.129], [3.532, 0.536, 16.834], [3.278, 5.378, 22.889], [0.881, 3.629, 20.885], [0.842, 8.881, 22.844], [3.188, 10.36, 18.734], [9.403, 4.662, 12.798], [8.53, 8.88, 22.891], [1.674, 1.02, 16.09], [6.13, 3.634, 20.878], [6.345, 0.278, 18.69], [7.142, 4.577, 15.915], [4.39, 7.175, 17.875], [7.381, 3.632, 22.465], [3.284, 8.885, 22.888], [6.088, 8.883, 22.832], [4.72, 8.884, 21.358], [9.773, 1.943, 19.265], [9.972, 8.882, 21.369], [3.284, 1.882, 22.887], [9.359, 5.325, 19.189], [3.6, 3.632, 21.07], [8.995, 6.546, 13.064], [4.464, 8.001, 15.843], [4.566, 5.708, 19.285], [3.605, 7.132, 21.078], [5.753, 5.172, 14.572], [4.72, 1.884, 21.358], [7.384, 0.13, 22.464], [0.84, 1.883, 22.846], [9.972, 1.883, 21.37], [2.134, 3.63, 22.468], [9.941, 0.094, 18.517], [9.833, 0.635, 16.487], [8.853, 7.135, 21.073], [6.084, 5.383, 22.835], [2.134, 7.132, 22.469], [6.131, 7.13, 20.876], [0.883, 7.135, 20.884], [8.699, 3.35, 16.825], [3.604, 0.135, 21.071], [6.35, 7.49, 17.89], [10.091, 8.755, 19.213], [2.139, 0.131, 22.47], [0.321, 3.91, 14.043], [8.03, 6.638, 18.252], [8.013, 1.315, 14.7], [0.423, 1.122, 14.134], [5.665, 3.159, 16.332], [0.836, 5.386, 22.836], [6.869, 8.727, 14.656], [8.526, 5.385, 22.888], [4.718, 5.381, 21.36], [8.517, 3.47, 18.827], [6.088, 1.885, 22.832], [2.719, 8.406, 18.109], [1.369, 0.422, 18.06], [9.651, 2.545, 15.253], [8.055, 9.926, 17.938], [8.857, 0.132, 21.079], [0.882, 0.131, 20.889], [6.132, 0.131, 20.878], [7.937, 10.229, 15.811], [9.968, 5.385, 21.364], [2.478, 4.455, 15.363], [1.189, 7.711, 19.13], [8.332, 6.282, 16.35], [4.873, 3.691, 18.429], [8.584, 7.29, 14.798], [7.34, 2.307, 13.176], [2.815, 8.816, 16.138], [3.585, 5.484, 16.944], [3.018, 2.161, 14.89], [8.922, 0.213, 11.416], [4.77, 10.249, 14.391], [8.198, 8.647, 12.167], [0.939, 2.86, 16.36], [1.946, 2.735, 12.38], [5.527, 2.641, 13.644], [4.496, 1.447, 19.164]]}, "structure_after_r2SCAN": {"cell_angstrom": [10.5, 10.5, 28.0], "elements": "O O O O Si O Si O O O O O Si O O Si Si Si O Si Si O O O Si O Si O O Si O O O Si O O O O O Si Si O O Si O O O O O Si Si O O O O O O Si Si O Si O O O Si Si O O Si O O Si O O Hf Hf O O O O O O O O O Hf Hf O Hf O Hf Hf Hf Hf O O Hf O Hf O O O O O O O O Hf Hf O Hf Hf Hf O O O Hf O O O O O O Hf O Hf O O O O O O Hf Hf O O O Hf O O O O Hf Hf La Li O La Li Li Li O O O O La O La O O", "tags": "1011000011011110101110010000111011011111000100010111010000001110010100101121121211222112121112222122121112122222112222212112111112122121111222121111111111111111", "positions_angstrom": [[4.011, 7.804, 10.416], [8.443, 6.073, 7.65], [6.659, 7.257, 11.154], [5.375, 9.958, 11.614], [9.724, 2.888, 8.131], [2.887, 0.908, 7.836], [4.263, 3.494, 6.803], [10.034, 6.24, 5.64], [0.848, 9.182, 9.933], [0.346, 9.46, 12.553], [4.219, 4.968, 6.137], [10.124, 6.537, 9.929], [3.414, 1.837, 9.092], [5.136, 5.531, 9.808], [0.554, 4.748, 11.571], [7.697, 0.242, 5.661], [5.09, 4.329, 13.257], [8.454, 5.959, 6.017], [6.853, 1.672, 10.887], [0.998, 6.044, 10.736], [4.237, 8.774, 11.712], [3.634, 6.554, 7.998], [2.22, 6.694, 5.834], [8.888, 2.892, 11.843], [1.938, 1.7, 6.749], [7.77, 4.581, 5.426], [6.352, 8.117, 5.92], [4.83, 7.526, 5.776], [7.846, 5.198, 10.105], [5.893, 0.455, 10.432], [6.125, 4.702, 12.016], [3.028, 2.708, 6.047], [8.908, 8.791, 8.848], [9.056, 5.606, 9.082], [8.655, 2.882, 6.944], [9.143, 1.968, 9.343], [4.562, 8.024, 13.109], [3.466, 4.457, 13.038], [2.431, 2.101, 10.324], [8.535, 1.671, 10.835], [7.491, 9.409, 8.304], [9.236, 10.458, 5.217], [0.541, 7.594, 7.735], [1.36, 8.892, 11.448], [6.641, 9.567, 5.188], [3.904, 3.24, 8.396], [10.012, 4.357, 8.766], [6.754, 9.87, 9.618], [6.643, 8.289, 7.503], [3.806, 6.416, 9.579], [6.419, 5.735, 10.787], [2.795, 9.562, 11.752], [7.672, 0.173, 7.295], [1.361, 7.298, 11.699], [0.144, 10.117, 7.502], [0.609, 8.67, 5.333], [5.844, 3.1, 6.632], [0.024, 8.908, 8.583], [0.727, 7.261, 6.134], [7.322, 1.73, 5.109], [0.119, 10.024, 14.056], [5.967, 0.52, 16.501], [2.388, 5.712, 9.985], [1.306, 0.767, 5.577], [0.179, 10.134, 5.872], [5.044, 8.794, 14.512], [0.671, 2.4, 7.55], [1.293, 9.702, 15.115], [3.73, 6.478, 6.401], [7.495, 7.1, 5.374], [4.698, 1.009, 9.579], [7.357, 3.101, 6.015], [8.093, 4.013, 14.234], [6.812, 2.213, 18.744], [7.144, 7.211, 22.318], [4.744, 1.592, 15.174], [9.203, 9.33, 14.46], [8.292, 1.962, 22.745], [6.826, 4.961, 17.97], [8.618, 3.713, 20.932], [4.656, 9.324, 18.976], [3.346, 0.656, 16.733], [3.041, 5.458, 22.743], [0.644, 3.709, 20.74], [0.605, 8.961, 22.698], [2.961, 10.455, 18.622], [9.261, 4.74, 12.711], [8.293, 8.96, 22.746], [1.496, 1.128, 15.982], [5.892, 3.714, 20.733], [6.126, 0.383, 18.548], [6.98, 4.69, 15.821], [4.201, 7.307, 17.791], [7.144, 3.712, 22.319], [3.047, 8.965, 22.742], [5.851, 8.963, 22.687], [4.483, 8.964, 21.212], [9.546, 2.02, 19.124], [9.735, 8.962, 21.223], [3.046, 1.962, 22.741], [9.175, 5.403, 19.057], [3.363, 3.712, 20.924], [8.925, 6.635, 13.0], [4.295, 8.136, 15.784], [4.365, 5.797, 19.15], [3.368, 7.212, 20.932], [5.599, 5.274, 14.48], [4.483, 1.964, 21.212], [7.147, 0.21, 22.319], [0.602, 1.963, 22.7], [9.735, 1.963, 21.224], [1.897, 3.71, 22.322], [9.737, 0.176, 18.392], [9.625, 0.728, 16.377], [8.616, 7.215, 20.927], [5.846, 5.463, 22.69], [1.897, 7.212, 22.323], [5.894, 7.21, 20.731], [0.646, 7.215, 20.738], [8.498, 3.43, 16.7], [3.366, 0.214, 20.925], [6.169, 7.581, 17.782], [9.831, 8.805, 19.05], [1.901, 0.211, 22.324], [0.143, 3.992, 13.966], [7.853, 6.755, 18.168], [7.827, 1.396, 14.56], [0.25, 1.184, 14.027], [5.481, 3.257, 16.204], [0.599, 5.466, 22.691], [6.704, 8.828, 14.583], [8.289, 5.464, 22.742], [4.48, 5.461, 21.214], [8.301, 3.562, 18.7], [5.851, 1.965, 22.686], [2.487, 8.51, 17.997], [1.163, 0.515, 17.94], [9.458, 2.628, 15.136], [7.84, 10.045, 17.832], [8.619, 0.212, 20.933], [0.645, 0.211, 20.743], [5.894, 0.211, 20.733], [7.755, 10.335, 15.707], [9.731, 5.465, 21.218], [2.269, 4.618, 15.268], [0.944, 7.773, 18.97], [8.188, 6.389, 16.271], [4.672, 3.781, 18.297], [8.53, 7.381, 14.742], [7.168, 2.432, 13.057], [2.628, 8.907, 16.055], [3.363, 5.633, 16.82], [2.826, 2.256, 14.758], [8.912, 0.226, 11.367], [4.587, 10.336, 14.266], [8.052, 8.711, 12.152], [0.749, 2.951, 16.25], [1.834, 2.764, 12.342], [5.349, 2.726, 13.532], [4.279, 1.541, 19.043]]}, "run_times": ["melt and quench of 2 cells with the learned potential PET-MAD, 64 runs (160 atoms): 3,018 to 5,734 s each on 4 vCPUs (AMD EPYC, Intel Xeon).", "r²SCAN relaxation, 128 runs (160 atoms): 147 to 932 s each on 16 vCPUs (AMD EPYC, Intel Xeon).", "HSE06 single point, 4 runs (160 atoms): 391 to 880 s each on 16 vCPUs (AMD EPYC, Intel Xeon)."]}